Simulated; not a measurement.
{"what": "Modifying a surface, as before an etch: added F, on Ir(111), with a quarter layer of O in fcc hollows (2×2)", "coverage": "8 F atoms in the cell, which is 7.9 per nm², or 1/2 for each (1×1) cell of the unreconstructed face", "series": "The coverage changes, through 4, 8, 12, 16 and 24 in the cell.", "method": "Plane-wave PAW DFT in our DFT code, with a smooth cutoff centred on 570 eV, a shifted 3×3 mesh, a dipole correction, and Gaussian smearing of 0.2 eV, extrapolated to zero. Slabs and gases were relaxed in r²SCAN+rVV10. RPBE and rev-vdW-DF2 are single points on the r²SCAN+rVV10 structures and lattice, and of those only rev-vdW-DF2 has dispersion. The cell keeps the untreated lattice, so a modified layer can be strained. Energies have no zero-point, thermal or spin–orbit terms, and none is a barrier. Each slab's energy had a search for lower electronic states, spin-polarised ones included. Each gas is the lowest of a few shapes, in each functional's own lowest spin, which needn't be the measured ground state.", "starting_surface": "Ir₆₄O₄, over 101.8 Å². The slab was cut from the bulk crystal, with 4 atomic layers. The lowest 2 are held at the bulk's places.", "search": "Basin hopping with short anneals, on the learned potentials PET-MAD-XS and PET-MAD-S (1.6), which have no spin, tried 10,120 structures, with the added atoms on the surface, in its bonds and beneath it. From the lowest, 200 more were tried on another learned potential. The lowest structures with other added elements were also tried here, first on a learned potential. The surface's own atoms could move, but none was added or lost. A structure didn't count if a molecule had come off, if two like added atoms had bonded, if one lay among the held atoms, or if it stood over 6 Å above the starting top. DFT calculated 20 of them and relaxed 2, with PET-MAD-S choosing the optimiser's steps. DFT ranked them without spin, apart from the few that had a search for lower states, and then tried 1 of the others again with spin. The lowest in this cell needn't be the real surface's form, nor one that it can reach.", "known_errors": "This kind's check against measurements passed for structures, and missed for energies and levels. In r²SCAN+rVV10, 25 bond lengths of adatoms on metals, Si and Ge were off by a mean 1.3% (0.03 Å), and the commonest site was right in all 30 layers, though for I on Ni(100) the lowest structure was a rebuilt one, and not the measured overlayer. It overbound H, O, Cl and I on metals by a mean 12% of the bond to the free atom (0.41 eV in 14 cases, against a mark of 8%), and by 28% in the four with a halogen. On those 14, rev-vdW-DF2 erred by 12% and RPBE by 5%. They take the lowest calculated coverage, which can be below the measured one. In r²SCAN+rVV10, eight changes of a work function, ionisation energy or electron affinity were off by a mean 38% (0.51 eV, against a mark of 25%), and 11 of 12 measured signs were right. The largest error was 87% (2.6 eV), for O on diamond, where the search found a rebuilt layer that the real surface needn't have. Against nine measured enthalpies of reactions among main-group gases, the bare electronic energies were off by a mean 2% (0.16 eV) in r²SCAN+rVV10, 8% in RPBE, 5% in rev-vdW-DF2 and 2% in HSE06. Against four of tungsten's fluorides, which also lack spin–orbit coupling, r²SCAN+rVV10 overbound by a mean 7% (0.9 eV). Removal energies haven't been checked against measurements, and aren't etch rates. They can jump by several eV between coverages, with how well the hole heals. Of about 1,600 whose remaining atoms another calculation also reached, a fifth were over 10% lower with the rest in its lowest known form. RPBE's removal energies can be far below the others'. In one test each on Si, TiN and HfO₂, relaxing the slabs in RPBE at its own volume raised them by 1, 5 and 19% (up to 0.65 eV), which closed under a fifth of that difference. A second search, twice as hard and from another seed, ended over 0.05 eV a cell above or below the first in 3 of 78 plain overlayers, and in 33 of 76 rebuilt layers. Those 33 differed by a median 3% of the mean reaction energy (0.04 eV), and four by over 10%. On the same structures and one k-point, VASP differed from our DFT code by a mean 0.7% in both 173 reaction energies (0.01 eV) and 100 removal energies (0.03 eV). Lower structures can still have been missed. A rebuilt layer's shift of levels depends on the structure that its search ended in, which all the methods share. In 76 such layers a second search moved it by a mean 22% (0.24 eV) in r²SCAN+rVV10, and by up to 2 eV, with a change of sign. It moved 78 plain overlayers' shifts by a mean 4%, and seven of those by 0.05 to 0.5 eV.", "lowest_structure_in_r²SCAN+rVV10": "Back bonds broken in the cell: 4. Added atoms that lie beneath a neighbour: 0. The starting surface's adsorbed O counts among its own atoms, so an O's hop to another site also breaks back bonds. New bonds among the surface's own atoms: 4 Ir–O.", "reaction_energies_eV (negative is downhill)": [{"reaction": "1/2 F₂(g) → F(surface)", "mean_from_the_starting_surface": {"r²SCAN+rVV10": -2.43, "RPBE": -1.91, "rev-vdW-DF2": -2.24}, "methods_on_its_sign": "they agree", "mean_from_4_to_8_in_the_cell": {"r²SCAN+rVV10": -2.14, "RPBE": -1.65, "rev-vdW-DF2": -1.99}}, {"reaction": "F(g) → F(surface)", "mean_from_the_starting_surface": {"r²SCAN+rVV10": -3.29, "RPBE": -2.89, "rev-vdW-DF2": -3.42}, "methods_on_its_sign": "they agree"}, {"reaction": "HF(g) → F(surface) + 1/2 H₂(g)", "mean_from_the_starting_surface": {"r²SCAN+rVV10": 0.39, "RPBE": 0.78, "rev-vdW-DF2": 0.47}, "methods_on_its_sign": "they agree"}], "taking_off_an_atom": {"about": "The energy to take one atom of the surface into the gas, alone or with ligands from within 5 Å. PET-MAD-S ranked up to 12 unlike atoms that have enough within that reach, mostly with only their own and the nearest others, and DFT relaxed what the easiest of those left behind. That had no further search, so each value is an upper bound on its reaction's energy in this cell. A lone atom was taken from a modified site. Bonds and moves are net changes, since a like atom can drop into the hole. Only these products were tried.", "from_this_surface": [{"leaves_as": "IrF(g)", "its_unpaired_electrons_in_r²SCAN+rVV10": 2, "energy_eV": {"r²SCAN+rVV10": 7.39, "RPBE": 5.65, "rev-vdW-DF2": 7.25}, "methods_on_the_sign": "they agree", "bonds_cut": {"Ir–Ir": 9}, "its_ligands": "It had 1 of its 1 ligand already.", "atoms_tried": 4, "largest_move_of_the_rest_Å": 0.22}, {"leaves_as": "IrF₄(g)", "its_unpaired_electrons_in_r²SCAN+rVV10": 3, "energy_eV": {"r²SCAN+rVV10": 5.06, "RPBE": 2.64, "rev-vdW-DF2": 4.64}, "methods_on_the_sign": "they agree", "bonds_cut": {"Ir–Ir": 9, "Ir–F": 3}, "its_ligands": "It had 1 of its 4 ligands, and took 3 from other atoms.", "atoms_tried": 3, "largest_move_of_the_rest_Å": 0.33}], "from_the_starting_surface": [{"leaves_as": "Ir(g)", "its_unpaired_electrons_in_r²SCAN+rVV10": 3, "energy_eV": {"r²SCAN+rVV10": 8.62, "RPBE": 7.22, "rev-vdW-DF2": 8.6}, "methods_on_the_sign": "they agree", "bonds_cut": {"Ir–Ir": 9}, "atoms_tried": 2, "largest_move_of_the_rest_Å": 0.04}]}, "the_modified_layer": {"about": "All in r²SCAN+rVV10, as means over each group. For the surface's own atoms, two numbers are the values before and after the modification. Bonds are judged by distance. A back bond joins two of the starting surface's atoms, other than H and terminal groups, and counts as broken once it's 25% longer or another atom has gone into it. ICOHP (more negative for a stronger covalent bond, and not a bond energy) and the bond order ICOBI come from our DFT code's own, still provisional projection, and compare only between bonds of the same elements. Bader's charges are left out where their basins are in doubt. Löwdin's depend on the projection, and show only trends.", "added_atoms": [{"atoms": "8 F, bonded to 1 Ir", "height_over_those_Å": 1.9, "Bader_charge_e": -0.51, "Löwdin_charge_e": -0.42, "F–Ir": {"length_Å": 1.899, "ICOHP_eV": -4.22, "ICOBI": 0.48}}], "lowest_and_highest_added_atom_over_the_starting_top_Å": [0.66, 0.66], "mean_distance_to_the_nearest_like_added_atom_Å": {"F": 2.76}, "the_surface's_atoms": [{"atoms": "8 Ir, bonded to 1 F of the added atoms", "rise_Å": -0.01, "Bader_charge_e": [0.09, 0.42], "change_of_Löwdin_charge_e": 0.29, "back_bonds_an_atom": {"before": 9.5, "kept": 9.0, "broken": 0.5}, "kept_back_bonds": {"to": "Ir", "length_Å": [2.712, 2.698], "ICOHP_eV": [-1.44, -1.46], "ICOBI": [0.255, 0.252]}}], "broken_back_bonds_in_the_cell": 4}, "levels_eV": {"work_function_before_and_after": {"r²SCAN+rVV10": [5.76, 8.03], "RPBE": [5.43, 7.53], "rev-vdW-DF2": [5.85, 7.91]}, "its_change": {"r²SCAN+rVV10": 2.27, "RPBE": 2.1, "rev-vdW-DF2": 2.06}}, "other_structures": {"others_that_r²SCAN+rVV10_relaxed_to_within_0.01_to_0.2_eV_a_cell": 0, "some_with_other_sites_or_bonds (which needn't be the next lowest)": [{"r²SCAN+rVV10_energy_above_this_one_eV_a_cell": 0.52, "added_atoms": "4 F bonded to 1 Ir; 4 F bonded to 2 Ir. Broken bonds of the surface's own: 0."}]}, "structure": {"about": "Relaxed in r²SCAN+rVV10, in Cartesian Å, and without its 32 deepest atoms.", "cell": [[10.844, 0.0, 0.0], [-5.422, 9.391, 0.0], [0.0, 0.0, 27.0]], "added": ["F 1.35 4.03 10.49", "F 6.77 4.03 10.49", "F 5.42 1.57 10.49", "F -0.01 1.57 10.49", "F 2.71 1.57 10.49", "F 8.13 1.57 10.49", "F 4.06 8.50 10.49", "F -1.36 8.50 10.49"], "others": ["O 1.35 7.11 9.97", "O -4.07 7.11 9.97", "O 4.06 5.44 9.95", "O -1.36 5.44 9.95", "Ir 0.01 6.26 8.68", "Ir 5.43 6.26 8.68", "Ir 2.69 6.26 8.68", "Ir -2.73 6.26 8.68", "Ir 5.42 1.57 8.60", "Ir 0.00 1.57 8.60", "Ir 2.71 1.57 8.60", "Ir 8.13 1.57 8.60", "Ir 1.35 3.89 8.59", "Ir 6.78 3.89 8.59", "Ir -1.36 8.64 8.59", "Ir 4.06 8.64 8.59", "Ir 4.07 3.96 8.57", "Ir -1.36 3.96 8.57", "Ir -4.07 8.56 8.55", "Ir 1.35 8.56 8.55", "Ir 4.06 2.35 6.45", "Ir 9.49 2.35 6.45", "Ir 1.35 2.34 6.45", "Ir 6.77 2.34 6.45", "Ir 2.71 0.01 6.44", "Ir 8.14 0.01 6.44", "Ir 5.41 0.01 6.44", "Ir 10.84 0.01 6.44", "Ir -1.36 7.05 6.41", "Ir 4.07 7.05 6.41", "Ir 2.70 4.69 6.39", "Ir 8.12 4.69 6.39", "Ir 0.01 4.69 6.39", "Ir 5.43 4.69 6.39", "Ir 1.36 7.04 6.38", "Ir 6.78 7.04 6.38"]}, "run_times": ["r²SCAN+rVV10 relaxation of the starting surface in our DFT code, with other functionals' single points (68 atoms): 1,548 s on 16 vCPUs (AMD EPYC).", "r²SCAN+rVV10 relaxations of a gas in our DFT code, with other functionals' single points, 7 runs (1 to 5 atoms): 29 to 2,480 s each on 8 vCPUs (AMD EPYC, Intel Xeon).", "relaxations with the treatment undone, on the learned potential PET-MAD-S (1.6): 26 s on 32 vCPUs (Intel Xeon).", "r²SCAN+rVV10 relaxations of the surfaces that products leave behind, in our DFT code, with other functionals' single points, 2 runs (67 to 74 atoms): 1,244 to 9,067 s each on 32 vCPUs (AMD EPYC, Intel Xeon).", "basin hopping on the learned potentials PET-MAD-XS and PET-MAD-S (1.6), 2 runs (76 atoms): 814 to 1,018 s each on 16 vCPUs (AMD EPYC).", "random changes to structures, with no calculation: 6 s on 4 vCPUs (Intel Xeon).", "relaxations with a learned potential, and not DFT, 2 runs (76 atoms): 1 to 27 s each on one shared H100.", "r²SCAN+rVV10 relaxations of a coverage's candidates in our DFT code, with other functionals' single points, 2 runs (76 atoms): 1,291 to 2,922 s each on 32 vCPUs (AMD EPYC).", "a look for atoms to remove, on the learned potential PET-MAD-S (1.6): 27 s on 32 vCPUs (AMD EPYC 9755)."]}